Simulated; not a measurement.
{"material": "amorphous SiO₂/largely crystalline HfO₂ with an oxide layer of 75% P and 25% Li", "family": "dipole layers between amorphous silica and largely crystalline hafnia", "design": {"dopant": "Li", "codopant": "P", "share": 75}, "added_cations_1e14_per_cm2": {"Li": 1.81, "P": 5.44}, "method": "Learned potentials made this structure. NEP89 quenched the two films, and PET-MAD relaxed them, and then, with every mass set to 25 u, melted the middle of the stack at 5000 K, held it at 3200 K for 4.5 ps, cooled it to 1400 K in 9 ps and then to 100 K, and relaxed it. r²SCAN at 500 eV (PAW, Γ point, dipole correction) then relaxed it for up to 12 steps, towards 0.12 eV/Å. Atoms tagged 0 stayed where the potentials put them, and those tagged 2 moved as one body. The undoped stacks' and crystalline oxides' values were calculated beforehand in the DFT code, with the same PAW files. A threshold shift is the vacuum step of a blank, which is the same stack with a layer of HfO₂, less this stack's. In trials with P alone, no chain of bonds joined the silica to the hafnia in 3 of 16 cells. The shift of such a cell is that of two separate faces with the oxide between them, and not of a bonded gate stack.", "check_against_measurements": "This method missed its check: for six elements, differences between mean shifts were 0.32 V off, where 0.25 was allowed and predicting no change gives 0.44. That supports a large change's direction, and not its size. The other quantities are unchecked. No measured shift was compared for Li. No measured shift was compared for P.", "limits": "There is no silicon channel, gate metal or fixed charge, and the layer was put at the interface by hand. The potentials have no explicit long-range electrostatics. PET-MAD's energies favour large dipoles more than r²SCAN's do, so it probably exaggerates differences between layers. The slab's free faces can set its gap. The melt's height is fixed by an assumed volume for each oxide, which the added thickness mostly repeats.", "note": "This is one small glass. Its step scatters from glass to glass by 0.6 to 1.2 V, depending on the layer, so only the mean of many is a prediction. A state's shares are as the DFT code divides it among the atoms, and another division would give other shares.", "zero_of_the_shifts": "The blank only adds HfO₂ to HfO₂, which should shift nothing, yet its vacuum step lies 0.26 ± 0.05 V from that of the stack with no layer, for an unknown cause. So the zero of these shifts is unsure by about that much, and those from the blank were mostly more negative than the measured ones.", "threshold_shift_of_all_cells_V": {"mean": -0.681, "standard_error": 0.123, "cells": 127, "mean_from_the_stack_with_no_layer": -0.417}, "r2SCAN": {"vacuum_step_hafnia_less_silica_eV": -1.783, "slab_gap_eV": 3.14, "highest_filled_state_shares": {"O": 0.93, "Si": 0.05, "Hf": 0.0, "P": 0.0, "Li": 0.02}, "lowest_empty_state_shares": {"O": 0.39, "Si": 0.0, "Hf": 0.61, "P": 0.0, "Li": 0.0}, "threshold_shift_V": -0.046, "largest_force_left_eV_per_angstrom": 0.057, "dopants": {"Li": {"effective_coordination_number": 3.09, "oxygen_bond_angstrom": 1.966, "share_of_its_oxygens_on_Si": 0.17, "share_of_its_oxygens_on_Hf": 0.5}, "P": {"effective_coordination_number": 3.96, "oxygen_bond_angstrom": 1.54, "share_of_its_oxygens_on_Si": 0.12, "share_of_its_oxygens_on_Hf": 0.79}}, "Si_O_Si_bridges": 46, "oxygens_on_one_Si": 4, "O_O_bonds": 0}, "structure_from_the_learned_potentials": {"cell_angstrom": [10.5, 10.5, 30.0], "elements": "O O Si O O Si O O O O Si Si O Si O O Si Si Si O Si O O O Si Si O O O O Si Si O O O O Si O O O O O Si O Si Si O Si O O O O Si O O O O O O O O Si O Si Si Si O O Si O O O O O Hf O O O O O O Hf Hf Hf Hf O Hf Hf O O O O O O O Hf O Hf O O O O O O Hf O Hf Hf O O Hf O Hf O O O O O Hf Hf Hf O O Hf O O O Hf O O O Hf Hf O O Hf O O O O Hf Hf O O O O P O P O O P O O P O P O Li O P O O O Li O O O", "tags": "100111001101111001110010100101000110100000010100001100010110011111110101211221212111122111112222212112211222112221221111111122221112212212112222111111111111111111111111", "positions_angstrom": [[1.526, 6.123, 11.483], [4.109, 6.675, 7.602], [1.584, 4.051, 8.125], [7.285, 8.036, 11.845], [7.905, 5.527, 11.327], [2.396, 4.954, 10.841], [2.352, 7.379, 5.849], [8.678, 5.124, 7.742], [3.421, 2.212, 10.149], [8.864, 3.57, 9.883], [1.629, 8.667, 6.569], [0.342, 5.92, 12.547], [1.182, 9.549, 12.652], [1.61, 9.024, 9.714], [6.477, 10.456, 12.373], [1.655, 8.47, 8.196], [7.398, 9.168, 8.658], [2.633, 8.858, 12.403], [7.628, 9.576, 11.664], [2.956, 3.922, 11.99], [3.836, 0.393, 6.427], [2.869, 3.189, 7.657], [2.65, 7.646, 13.5], [0.127, 3.354, 7.961], [5.2, 5.248, 10.439], [7.943, 5.652, 6.378], [7.91, 9.407, 5.558], [0.139, 8.822, 10.378], [6.96, 10.434, 7.738], [2.676, 8.427, 10.831], [5.672, 6.67, 8.022], [6.789, 10.482, 6.117], [5.194, 10.15, 5.877], [2.03, 0.09, 9.649], [3.914, 9.726, 12.835], [5.534, 3.272, 6.783], [10.349, 8.882, 11.99], [0.074, 8.82, 6.081], [6.182, 8.06, 8.717], [6.534, 6.389, 6.69], [7.602, 4.289, 5.506], [2.514, 9.981, 6.175], [3.943, 3.288, 6.428], [4.64, 0.004, 10.471], [9.007, 8.393, 6.284], [4.925, 0.227, 12.059], [3.984, 0.674, 8.032], [2.973, 6.073, 6.596], [8.116, 2.613, 7.409], [3.692, 1.853, 5.673], [10.063, 4.588, 12.187], [1.539, 4.218, 9.727], [9.042, 3.619, 8.257], [3.614, 4.779, 5.774], [7.008, 1.477, 5.473], [5.505, 6.229, 11.699], [8.846, 6.849, 5.731], [3.661, 5.597, 10.1], [7.938, 3.058, 12.423], [8.65, 8.45, 7.882], [5.913, 5.393, 8.99], [3.511, 0.735, 9.545], [9.086, 9.823, 12.322], [8.647, 4.048, 11.454], [4.089, 2.886, 11.456], [7.014, 6.518, 12.21], [10.082, 7.364, 12.562], [5.376, 3.725, 10.954], [7.038, 2.917, 6.243], [7.738, 9.815, 10.076], [1.665, 5.462, 7.347], [4.552, 1.748, 12.5], [0.442, 5.915, 24.521], [9.439, 9.296, 20.9], [3.083, 7.769, 20.075], [8.082, 7.656, 22.512], [5.362, 0.661, 22.707], [9.962, 5.713, 20.942], [8.126, 2.405, 24.466], [0.445, 3.775, 18.811], [0.436, 2.415, 24.526], [3.312, 1.15, 17.197], [0.046, 7.581, 20.223], [4.249, 8.185, 16.454], [10.019, 7.562, 16.878], [0.435, 9.418, 24.527], [6.834, 4.156, 24.094], [6.164, 7.782, 20.689], [9.084, 2.505, 20.874], [8.315, 6.605, 16.071], [3.964, 7.923, 18.323], [3.027, 4.161, 19.608], [8.082, 4.154, 22.508], [8.126, 9.402, 24.472], [5.361, 4.161, 22.704], [1.584, 7.666, 24.098], [0.112, 0.663, 22.71], [1.446, 0.585, 20.342], [2.832, 7.672, 22.511], [3.017, 0.511, 19.123], [0.402, 4.852, 16.587], [8.082, 0.653, 22.514], [5.361, 7.664, 22.706], [6.661, 1.87, 20.549], [5.255, 0.546, 19.836], [0.109, 7.666, 22.711], [4.246, 2.412, 22.993], [6.832, 7.657, 24.097], [1.753, 6.333, 20.393], [6.787, 9.694, 20.315], [1.582, 0.666, 24.101], [8.131, 5.9, 24.467], [9.497, 2.41, 22.995], [7.357, 0.865, 16.101], [5.685, 2.409, 24.521], [2.878, 9.417, 24.471], [1.309, 2.4, 21.032], [7.79, 0.93, 18.583], [7.459, 3.712, 20.535], [1.152, 4.328, 20.604], [9.156, 0.749, 17.302], [4.556, 2.45, 18.459], [0.778, 7.769, 18.373], [8.465, 0.558, 20.38], [2.833, 4.164, 22.508], [2.883, 5.916, 24.462], [2.88, 2.419, 24.47], [9.499, 5.91, 22.995], [7.205, 6.413, 13.817], [9.447, 9.383, 16.797], [4.543, 6.563, 20.798], [9.495, 9.413, 22.998], [6.831, 0.656, 24.098], [4.443, 9.286, 20.828], [5.689, 5.91, 24.518], [4.25, 5.913, 22.989], [7.403, 6.005, 20.597], [0.111, 4.161, 22.71], [1.553, 9.053, 20.623], [3.08, 9.857, 16.437], [1.587, 4.164, 24.096], [4.245, 9.413, 22.996], [5.684, 9.409, 24.524], [2.832, 0.67, 22.514], [1.811, 2.6, 17.003], [4.189, 2.255, 20.832], [1.862, 6.97, 14.671], [5.733, 9.473, 15.7], [7.693, 6.175, 19.057], [2.932, 6.726, 15.709], [7.09, 4.55, 15.456], [4.287, 3.348, 19.692], [4.891, 1.402, 15.85], [9.828, 2.641, 16.863], [0.57, 3.533, 17.29], [5.535, 4.182, 19.929], [5.935, 0.358, 16.313], [10.325, 0.63, 19.104], [8.558, 4.304, 16.687], [8.989, 6.972, 18.778], [7.037, 6.065, 15.348], [0.746, 7.818, 15.264], [1.157, 5.749, 14.006], [7.867, 4.71, 18.61], [7.202, 3.165, 14.039], [5.772, 6.748, 15.849], [5.417, 0.122, 17.821], [6.538, 7.101, 18.689]]}, "structure_after_r2SCAN": {"cell_angstrom": [10.5, 10.5, 30.0], "elements": "O O Si O O Si O O O O Si Si O Si O O Si Si Si O Si O O O Si Si O O O O Si Si O O O O Si O O O O O Si O Si Si O Si O O O O Si O O O O O O O O Si O Si Si Si O O Si O O O O O Hf O O O O O O Hf Hf Hf Hf O Hf Hf O O O O O O O Hf O Hf O O O O O O Hf O Hf Hf O O Hf O Hf O O O O O Hf Hf Hf O O Hf O O O Hf O O O Hf Hf O O Hf O O O O Hf Hf O O O O P O P O O P O O P O P O Li O P O O O Li O O O", "tags": "100111001101111001110010100101000110100000010100001100010110011111110101211221212111122111112222212112211222112221221111111122221112212212112222111111111111111111111111", "positions_angstrom": [[1.473, 6.072, 11.412], [4.109, 6.675, 7.602], [1.584, 4.051, 8.125], [7.293, 7.96, 12.012], [7.926, 5.486, 11.246], [2.409, 4.919, 10.83], [2.352, 7.379, 5.849], [8.678, 5.124, 7.742], [3.412, 2.162, 10.16], [8.862, 3.517, 9.857], [1.629, 8.667, 6.569], [0.324, 5.81, 12.497], [1.206, 9.387, 12.726], [1.627, 8.969, 9.733], [6.483, 10.4, 12.388], [1.655, 8.47, 8.196], [7.398, 9.168, 8.658], [2.668, 8.741, 12.417], [7.636, 9.485, 11.715], [2.974, 3.896, 11.986], [3.836, 0.393, 6.427], [2.869, 3.189, 7.657], [2.744, 7.476, 13.465], [0.127, 3.354, 7.961], [5.204, 5.217, 10.432], [7.943, 5.652, 6.378], [7.91, 9.407, 5.558], [0.168, 8.743, 10.418], [6.96, 10.434, 7.738], [2.7, 8.351, 10.835], [5.672, 6.67, 8.022], [6.789, 10.482, 6.117], [5.194, 10.15, 5.877], [2.048, 0.034, 9.693], [3.916, 9.665, 12.828], [5.534, 3.272, 6.783], [10.366, 8.773, 12.026], [0.074, 8.82, 6.081], [6.182, 8.06, 8.717], [6.534, 6.389, 6.69], [7.602, 4.289, 5.506], [2.514, 9.981, 6.175], [3.943, 3.288, 6.428], [4.662, -0.037, 10.465], [9.007, 8.393, 6.284], [4.93, 0.17, 12.054], [3.984, 0.674, 8.032], [2.973, 6.073, 6.596], [8.116, 2.613, 7.409], [3.692, 1.853, 5.673], [10.026, 4.485, 12.173], [1.566, 4.164, 9.725], [9.042, 3.619, 8.257], [3.614, 4.779, 5.774], [7.008, 1.477, 5.473], [5.529, 6.162, 11.713], [8.846, 6.849, 5.731], [3.667, 5.591, 10.111], [7.873, 2.963, 12.307], [8.65, 8.45, 7.882], [5.913, 5.393, 8.99], [3.52, 0.691, 9.549], [9.109, 9.73, 12.35], [8.621, 3.983, 11.408], [4.093, 2.843, 11.447], [7.047, 6.406, 12.214], [10.078, 7.256, 12.6], [5.366, 3.685, 10.92], [7.038, 2.917, 6.243], [7.734, 9.709, 10.123], [1.665, 5.462, 7.347], [4.567, 1.701, 12.494], [0.488, 5.173, 24.378], [9.471, 8.555, 20.762], [3.073, 7.066, 19.935], [8.128, 6.914, 22.369], [5.408, -0.081, 22.564], [9.982, 4.953, 20.802], [8.172, 1.663, 24.324], [0.518, 3.092, 18.664], [0.483, 1.673, 24.383], [3.368, 0.504, 17.036], [0.079, 6.844, 20.152], [4.413, 7.615, 16.392], [10.145, 6.937, 16.826], [0.481, 8.676, 24.384], [6.88, 3.414, 23.951], [6.137, 7.054, 20.476], [9.138, 1.77, 20.737], [8.462, 5.994, 15.993], [4.114, 7.296, 18.263], [3.095, 3.424, 19.468], [8.128, 3.412, 22.366], [8.172, 8.659, 24.329], [5.407, 3.419, 22.561], [1.63, 6.924, 23.955], [0.158, -0.079, 22.567], [1.501, -0.136, 20.193], [2.878, 6.93, 22.368], [3.055, -0.183, 18.951], [0.468, 4.184, 16.442], [8.128, -0.089, 22.371], [5.407, 6.922, 22.563], [6.708, 1.141, 20.444], [5.315, -0.165, 19.67], [0.156, 6.924, 22.568], [4.292, 1.67, 22.85], [6.879, 6.914, 23.954], [1.79, 5.6, 20.32], [6.82, 8.969, 20.124], [1.628, -0.076, 23.958], [8.177, 5.158, 24.324], [9.543, 1.668, 22.852], [7.436, 0.213, 15.963], [5.731, 1.667, 24.378], [2.924, 8.675, 24.328], [1.361, 1.667, 20.911], [7.818, 0.287, 18.46], [7.537, 2.979, 20.381], [1.217, 3.588, 20.475], [9.184, 0.103, 17.178], [4.652, 1.719, 18.332], [0.909, 7.073, 18.33], [8.504, -0.18, 20.235], [2.879, 3.422, 22.365], [2.929, 5.174, 24.319], [2.926, 1.677, 24.327], [9.545, 5.168, 22.852], [7.307, 6.065, 13.777], [9.486, 8.716, 16.789], [4.552, 5.84, 20.638], [9.541, 8.671, 22.855], [6.877, -0.086, 23.955], [4.473, 8.566, 20.694], [5.735, 5.168, 24.375], [4.296, 5.171, 22.846], [7.443, 5.293, 20.461], [0.157, 3.419, 22.567], [1.589, 8.352, 20.546], [3.162, 9.219, 16.291], [1.633, 3.421, 23.953], [4.291, 8.671, 22.854], [5.73, 8.667, 24.382], [2.878, -0.072, 22.372], [1.88, 1.947, 16.852], [4.239, 1.523, 20.69], [1.997, 6.679, 14.581], [5.808, 8.876, 15.444], [7.786, 5.46, 18.936], [3.098, 6.252, 15.524], [7.167, 4.043, 15.271], [4.358, 2.62, 19.561], [4.979, 0.791, 15.727], [9.898, 1.975, 16.721], [0.634, 2.863, 17.143], [5.602, 3.455, 19.801], [6.008, -0.281, 16.14], [10.354, -0.074, 18.995], [8.72, 3.72, 16.416], [9.079, 6.273, 18.687], [7.158, 5.556, 15.255], [0.917, 7.458, 15.307], [1.232, 5.526, 13.878], [7.97, 4.011, 18.467], [7.063, 2.783, 13.844], [5.909, 6.201, 15.828], [5.49, -0.624, 17.632], [6.644, 6.378, 18.526]]}, "run_times": ["melt and quench of 2 cells with the learned potential PET-MAD, 64 runs (168 atoms): 2,181 to 4,657 s each on 4 vCPUs (AMD EPYC, Intel Xeon).", "r²SCAN relaxation, 128 runs (168 atoms): 106 to 568 s each on 16 vCPUs (AMD EPYC, Intel Xeon).", "HSE06 single point, 4 runs (168 atoms): 390 to 736 s each on 16 vCPUs (AMD EPYC, Intel Xeon)."]}